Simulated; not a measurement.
{"formula": "Li2Ta4O11", "space_group": "R-3c", "property": "thermal expansion", "method": {"name": "the quasi-harmonic approximation to first order (Grüneisen's relation), by finite displacements in r²SCAN", "program": "The DFT code for the forces and stresses, with our own scripts for the phonons and their sums", "known_error": "In our test of r²SCAN on 31 insulators without moments, mostly simple and all bonded in three dimensions, which left out unsettled results, the mean coefficient near 300 K was typically 9% from the measured one, and nine in ten were within 20%."}, "notes": ["Wavevectors q are in the reciprocal axes of the conventional cell.", "The values leave out spin–orbit coupling.", "The remaining notes are on the crystal's structure and ground state.", "In a wide-gap oxide of Ti, V, Nb, Ta, Mo or W, the gap in r²SCAN is typically 0 to 15% below the measured edge of absorption, by our tests.", "With spin–orbit coupling a gap in r²SCAN is usually too narrow, so it needn't be nearer the real one than the gap without."], "values": {"mean_linear_expansion_at_300_K_1e-6_per_K": null}, "structure": {"cell": {"a": 6.219, "c": 36.579}, "sites": [["Li", "12c", 0, 0, 0.1476], ["Ta", "6b", 0, 0, 0], ["Ta", "18e", 0.3586, 0, 0.25], ["O", "12c", 0, 0, 0.0933], ["O", "18e", 0.756, 0, 0.25], ["O", "36f", 0.0575, 0.2872, 0.531]], "relaxed_in": "r²SCAN", "starting_structure": "a calculated one from the Materials Project"}, "ground_state": {"method": "r²SCAN", "program": "dft", "energy_above_hull_meV_per_atom": 31, "magnetic_order": "none"}, "notes_on_the_results": {"notes": ["The expansion isn't settled, since its modes vary so much over the zone that these wavevectors don't stand for them, to judge by the learned potentials PET-OMAD and PET-MAD, on structures that the potentials relaxed and DFT didn't. The numbers that follow may be far off, and aren't counted as results. The phonons are frozen waves at 3 special wavevectors, in supercells of up to 68 atoms, with the crystal pulled and pushed by up to 0.8%. As a check, a set that samples the zone more coarsely (one special wavevector, in a supercell of 68 atoms) gives a mean coefficient of 5.1 × 10⁻⁶/K and a mean Grüneisen parameter of 0.98, both at 300 K. Along an axis the two sets' coefficients differ by up to 0.7 × 10⁻⁶/K. Both sets were chosen from the lattice alone, since none of the learned potentials could guide the choice.", "At 300 K the mean linear coefficient is 4.9 × 10⁻⁶/K: 6.6 across c and 1.6 along c. The mean coefficient is 2.2 at 100 K, 3.9 at 200 K, 5.5 at 400 K, 5.9 at 500 K, 6.2 at 700 K, 6.5 at 1000 K and 6.6 at 1300 K, and averages 6.0 from 300 to 1000 K. The modes and the stiffness are kept as at 0 K, so above 300 K a real crystal's coefficient usually rises further than these do.", "At 300 K the coefficient is the mean Grüneisen parameter, 0.95, times the heat capacity, 2.59 J/(K cm³), over three times the bulk modulus, 167.3 GPa by Reuss's bound, all at the volume that zero-point motion gives at 0 K. The first two multiply to the thermal pressure coefficient, by which the pressure rises at fixed volume: 2.46 MPa/K. The full quasi-harmonic approximation, which lets the crystal soften as it swells and here, as a simplification, takes each frequency as a straight line in the strain, gives 5.1 × 10⁻⁶/K, and in insulators tends to overshoot.", "The lowest third of the modes, at 148 cm⁻¹ on average and with 53% of their kinetic energy on Ta, have a Grüneisen parameter of 1.30, and add 2.8 × 10⁻⁶/K to the mean coefficient. For the middle third (327 cm⁻¹, 70% on O) those are 0.31 and 0.6, and for the highest (634 cm⁻¹, 96% on O) 1.33 and 1.5. In the coarser set of wavevectors the parameters differ from these by up to 0.11, and the frequencies by up to 1%. Modes with a negative Grüneisen parameter cancel 6% of what the rest adds. In the coarser set that share is 4%.", "If the cell were held, the thermal pressure would grow by 2.92 across c and 1.67 along c, in MPa/K. The compliances that turn that into strain, at the volume of 0 K, are S₁₁ + S₁₂ = 2.74, S₁₃ = −0.84 and S₃₃ = 3.84 per TPa.", "Zero-point motion changes the static crystal's volume by +0.56%, and warming to 300 K by a further +0.26%, which makes 12.11 Å³ per atom. That takes the bulk modulus from the static crystal's 170.0 GPa to 165.9. The heat capacity at 300 K is 18.9 J/(K·mol of atoms) at constant volume, and 18.9 at constant pressure.", "The calculated modes' frequencies follow, in cm⁻¹ at the volume of 0 K, with each one's Grüneisen parameter under an even pressure in brackets. At q = (0, 0, 3/2), which stands for 25.0% of the zone: 4 × 43 (−0.01), 2 × 81 (0.27), 4 × 93 (0.70), 4 × 125 (0.25), 2 × 171 (0.61), 4 × 171 (1.87), 2 × 185 (−0.51), 4 × 188 (1.71), 4 × 200 (0.99), 2 × 207 (−0.85), 4 × 213 (3.10), 2 × 234 (−0.22), 2 × 256 (0.18), 4 × 272 (1.22), 2 × 307 (−0.10), 4 × 315 (0.40), 2 × 335 (−0.23), 4 × 335 (0.64), 2 × 371 (−0.87), 2 × 384 (−0.63), 4 × 384 (1.15), 2 × 422 (−0.56), 4 × 426 (0.88), 2 × 484 (0.30), 2 × 488 (0.36), 4 × 505 (2.08), 2 × 524 (0.43), 4 × 539 (1.99), 4 × 633 (1.68), 2 × 637 (1.90), 4 × 683 (1.74), 2 × 827 (0.78), 2 × 878 (0.88), 4 × 890 (1.15). At q = (1/2, 0, 1/2), which stands for 25.0% of the zone: 2 × 65 (4.91), 2 × 79 (0.63), 2 × 89 (0.80), 2 × 90 (1.23), 2 × 97 (0.43), 2 × 115 (0.78), 2 × 133 (0.27), 2 × 150 (0.25), 2 × 154 (1.35), 2 × 169 (2.26), 2 × 179 (2.54), 2 × 182 (1.91), 2 × 190 (3.03), 2 × 198 (2.26), 2 × 213 (−0.40), 2 × 216 (1.09), 2 × 223 (0.55), 2 × 229 (0.35), 2 × 237 (0.86), 2 × 252 (0.09), 2 × 271 (0.26), 2 × 278 (0.04), 2 × 285 (0.37), 2 × 306 (0.29), 2 × 311 (0.16), 2 × 330 (0.71), 2 × 333 (0.36), 2 × 341 (0.18), 2 × 370 (−0.56), 2 × 380 (−0.16), 2 × 386 (−0.62), 2 × 406 (0.77), 2 × 409 (0.63), 2 × 420 (0.96), 2 × 447 (0.90), 2 × 459 (0.88), 2 × 472 (0.83), 2 × 503 (0.71), 2 × 508 (1.12), 2 × 529 (1.63), 2 × 552 (2.05), 2 × 587 (1.85), 2 × 612 (1.73), 2 × 623 (1.72), 2 × 660 (1.67), 2 × 678 (1.72), 2 × 723 (1.65), 2 × 799 (1.23), 2 × 850 (1.02), 2 × 876 (1.01), 2 × 900 (0.99). At q = (0, 1/2, 1), which stands for 50.0% of the zone: 47 (−0.24), 49 (−0.13), 58 (2.79), 66 (4.93), 72 (5.30), 87 (2.38), 96 (1.97), 104 (0.62), 111 (0.10), 119 (0.35), 119 (0.08), 129 (0.08), 130 (−0.15), 134 (−0.20), 137 (0.29), 141 (0.57), 154 (0.91), 158 (0.37), 159 (3.22), 166 (2.48), 179 (4.02), 180 (0.87), 181 (1.03), 183 (3.26), 190 (3.76), 194 (0.53), 199 (2.34), 199 (2.29), 200 (2.89), 204 (1.14), 219 (−0.21), 220 (−0.82), 222 (0.48), 222 (1.09), 223 (0.65), 225 (1.11), 240 (1.64), 240 (−0.35), 251 (0.60), 256 (0.17), 271 (0.22), 273 (−0.21), 275 (0.80), 281 (0.17), 287 (0.54), 294 (0.16), 295 (0.26), 303 (0.11), 315 (0.13), 318 (0.30), 320 (0.43), 322 (0.58), 327 (−0.02), 329 (0.70), 334 (0.49), 351 (0.14), 358 (0.15), 373 (−0.43), 378 (−1.14), 382 (−0.55), 390 (−1.11), 393 (0.41), 405 (0.52), 407 (0.34), 413 (1.04), 414 (0.73), 423 (0.68), 428 (0.73), 433 (0.70), 444 (1.15), 455 (0.81), 471 (1.69), 472 (0.49), 490 (0.55), 493 (0.87), 495 (0.98), 505 (1.00), 513 (0.80), 518 (1.82), 534 (1.55), 544 (2.15), 561 (1.97), 592 (1.87), 599 (1.77), 604 (1.74), 612 (1.73), 617 (1.72), 630 (1.68), 658 (1.67), 662 (1.66), 672 (1.74), 684 (1.72), 722 (1.66), 724 (1.65), 795 (1.19), 802 (1.27), 848 (1.04), 855 (0.97), 869 (1.07), 881 (0.97), 896 (1.00), 903 (0.98).", "In DFT the crystal has no imaginary mode at the wavevectors that were calculated for these numbers, at the volume that it has at rest. It is stable throughout the zone in the learned potentials PET-OMAD, PET-MAD and PET-OMat, on structures that the potentials relaxed and DFT didn't. Left out are defects, melting and other changes of phase, and any anharmonicity beyond the modes' shift with strain.", "A separate calculation of its harmonic spectrum, by frozen waves, found no imaginary mode at its own wavevectors."]}, "run_times": {"this_property": ["The learned potential PET-OMAD, relaxation, and quasi-harmonic phonons in supercells (34-atom unit cell): 2.4 min on 16 vCPUs (Intel Xeon).", "The learned potential PET-MAD, relaxation, and quasi-harmonic phonons in supercells (34-atom unit cell): 4.1 min on 16 vCPUs (AMD EPYC).", "The learned potential PET-OMat, relaxation, and quasi-harmonic phonons in supercells (34-atom unit cell): 3.4 min on 16 vCPUs (AMD EPYC).", "r²SCAN single point, 24 runs (34 atoms, 50 k-points): 21 to 40 s each on 4 vCPUs (Intel Xeon), summing to 11 min.", "r²SCAN single point, 252 runs (68 atoms): from 11 s (12 k-points) to 77 s (16 k-points) on 16 vCPUs, summing to 2.1 h.", "Together these used 36 vCPU-hours."]}}